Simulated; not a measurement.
{"formula": "PuGeF6", "space_group": "R-3m", "property": "magnetic ordering temperature, exchange couplings and magnons", "method": {"name": "r²SCAN+U (U = 1 eV on Pu) fit to collinear orders' energies, with a classical Monte Carlo", "program": "The DFT code and UppASD 6.0.2", "known_error": "Our tests had too few crystals with such spins to give its error."}, "notes": ["The couplings are from the energies of collinear orders, with the relaxed crystal held. 10 runs were made, in cells of up to 32 atoms. The k-meshes have 15 to 32 points.", "The Curie–Weiss temperature is much rougher than an ordering temperature, and can have the wrong sign where couplings compete.", "With the same couplings, quantum spins S would have mean-field and Curie–Weiss temperatures (S + 1)/S times as large as these classical ones.", "With a U the couplings and magnons may still be too strong. Classical spins order too low, which can hide that in the temperature.", "The remaining notes are on the crystal's structure and ground state.", "An order of f orbitals can distort a crystal far more here than it really does.", "r²SCAN+U can choose the wrong magnetic order, or give one to a crystal that really has none."], "caution": "Some of these results are doubtful; see the notes after them.", "structure": {"cell": {"a": 6.092, "c": 15.638}, "sites": [["Pu", "3a", 0, 0, 0], ["Ge", "3b", 0, 0, 0.5], ["F", "18h", 0.1639, 0.8361, 0.084]], "relaxed_in": "r²SCAN+U (U = 1 eV on Pu)", "starting_structure": "a calculated one from the Alexandria database"}, "values": {"neel_temperature_K": null}, "ground_state": {"method": "r²SCAN+U", "program": "dft", "energy_above_hull_meV_per_atom": 256, "magnetic_order": "antiferromagnetic"}, "notes_on_the_results": {"notes": ["Because of the f moments of Pu, none of the figures below is given as a value.", "They are fitted to E = −Σ J e·e over pairs of unit vectors, so a positive J favours parallel spins. There are 3 couplings, out to 8.8 Å, which take in those of longer bonds. The fit misses the energies by 0.00 meV per spin, where those energies span 1.7 meV per spin. The spins are Pu 4.0 μB, by the orders' net moments. Spin–orbit coupling is left out, and the functional describes the f moments of Pu badly, so what follows may be far from the truth.", "The chief couplings in meV, each with the first atom's number of such neighbours and how their spins lie: Pu–Pu +0.04 (6 at 6.09 Å, parallel), −0.22 (6 at 6.29 Å, opposed), −0.07 (6 at 8.76 Å, opposed).", "All of one atom's couplings add up to: Pu +1.98 meV. In such a sum each counts as positive where it favours this order. In the model, parallel spins lie 1.7 meV per spin above this order, with the structure held.", "In the model this order is stable against every small turn, so no spiral, canting or other order lies lower.", "In a classical Monte Carlo (UppASD) it orders at 6.2 K, against 7.7 K in mean field. The Curie–Weiss temperature is −5.7 K for these classical spins.", "Magnons, by UppASD's linear spin-wave theory without anisotropy: their band is 1.1 meV wide, and long waves travel at 0.68 km/s in the fastest direction and 0.48 in the slowest.", "The remaining notes are on the crystal's structure and ground state.", "The crystal's relaxation began in space group Fm-3m with 8 atoms in the primitive cell, and didn't keep that symmetry.", "The ground state's moments on plutonium are the spins alone, without the orbital moments that spin–orbit coupling brings. The real moments on plutonium, and their order, may be quite different, or they may vanish."]}, "run_times": {"this_property": ["r²SCAN+U single point, 4 runs (spin-polarised): from 27 s (16 atoms, 32 k-points) to 82 s (32 atoms, 16 k-points) on 4 vCPUs (Intel Xeon), summing to 3.6 min.", "r²SCAN+U single point, 6 runs (32 atoms, spin-polarised): from 43 s (15 k-points) to 79 s (18 k-points) on 16 vCPUs (Intel Xeon), summing to 6.2 min.", "UppASD, classical Heisenberg Monte Carlo temperature scan with the model's ground state and spin waves (2 spins and 18 couplings per cell, supercells of some thousands of spins): 19 s on 16 vCPUs (AMD EPYC).", "Together these used 2.0 vCPU-hours."]}}